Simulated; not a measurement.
{"formula": "Sr3Cu4Zn7", "space_group": "C2/m", "property": "orbital make-up of the electronic states", "method": {"name": "r²SCAN, with Löwdin's projections of the states", "program": "our DFT code", "known_error": "In our tests on 61 crystals, our DFT code and VASP agreed within 0.05 eV on a centre and 1 point on a share nine times in ten, but another choice of orbitals often changes a share by 10 to 60% of itself, and typically moves a centre by 0.1 eV, or by 0.3 for an early metal's d and 0.7 for a metal's p."}, "notes": ["Our DFT code projects the states on free atoms' orbitals, made orthogonal by Löwdin's method, and our own script averages over energy, so counts and shares are approximate.", "A shell's centre is the mean energy of the middle 80% of its filled states, over all its element's atoms, and its marks are the means around their 10% and 90% points. Its count includes its share of the bonds, so a formally empty shell has one too.", "In our tests against measurement (in arXiv:1505.05245 and arXiv:2007.11150), r²SCAN put the d states of Zn and Cd 1.6 to 3.2 eV too high.", "Energies are from the Fermi level, and states are counted down to −12 eV, or −17 for Zn 3d. A shell may have gaps between its marks, so its centre is a mean and needn't be a level. Weight in a distant band can pull a mark far out, and the centre too.", "Densities of states are of both spins, and are converged to about 5%, except beside narrow peaks and in dips. Those at the Fermi level are averaged over about 0.1 eV, so beside a steep edge they take in its tail.", "The empty d shell of Sr is projected on for the shares, and not for the counts.", "The d shell of Sr is wide enough to take in part of the neighbours' states, so its weight at the Fermi level can be too high."], "caution": "Some of these results are doubtful; see the notes after them.", "structure": {"cell": {"a": 15.881, "b": 4.279, "c": 10.346, "beta": 128.21}, "sites": [["Sr", "2a", 0, 0, 0], ["Sr", "4i", 0.3009, 0, 0.3055], ["Cu", "4i", 0.105, 0, 0.815], ["Cu", "4i", 0.3042, 0, 0.5973], ["Zn", "2c", 0, 0, 0.5], ["Zn", "4i", 0.1074, 0, 0.3883], ["Zn", "4i", 0.3064, 0, 1.0064], ["Zn", "4i", 0.4993, 0, 0.2641]], "relaxed_in": "r²SCAN", "starting_structure": "a calculated one from the Alexandria database"}, "values": {"filled_shells": {"Cu 3d": {"electrons_per_atom": 9.8, "centre_eV": -3.12, "lower_mark_eV": -3.8, "upper_mark_eV": -2.5}, "Zn 3d": {"electrons_per_atom": 10.0, "centre_eV": -7.46, "lower_mark_eV": -7.9, "upper_mark_eV": -7.1}}, "states_at_the_fermi_level_per_eV_per_atom": 0.51, "mean_states_per_eV_per_atom_in_ranges_from_the_fermi_level": {"−1.5 to 0 eV": 0.38, "−0.3 to 0 eV": 0.48, "0 to 0.3 eV": 0.44, "0 to 1.5 eV": 0.41}, "shares_at_the_fermi_level_percent": {"Sr 4d": 34, "Cu 3d": 5, "Zn 3d": 1, "the rest": 59}, "states_at_the_fermi_level_per_eV_per_atom_of_its_element": {"Sr 4d": 0.82, "Cu 3d": 0.095, "Zn 3d": 0.008}}, "ground_state": {"method": "r²SCAN", "program": "our DFT code", "energy_above_hull_meV_per_atom": 49, "magnetic_order": "none"}, "notes_on_the_results": {"notes": ["Within 1.5 eV of the Fermi level the density of states, per eV and atom and averaged over about 0.1 eV, is highest (0.51) at the Fermi level. Within 1.5 eV of the Fermi level it is lowest (0.28) at −1.35 eV.", "The rest of the states lies in shells that aren't named, such as most elements' outer s, or in no orbital, as between the atoms. At the Fermi level it is so large that the named shells are a poor description. Most metals' empty p shells aren't projected on, so their neighbours' counts and shares take in part of that weight.", "The remaining notes are on the crystal's structure and ground state.", "The crystal's relaxation moved far from the starting structure."]}, "run_times": {"this_property": ["Our DFT code, r²SCAN single point with density of states, 2 runs (14 atoms, 9×9×9 k-mesh, 17×17×17 k-mesh for the density of states): 3.0 to 7.9 min each on 16 vCPUs.", "Of these, the runs added for the analysis of the shells (methods run: r²SCAN) used 2.1 vCPU-hours.", "Of these, the runs added for the analysis of the Fermi level (methods run: r²SCAN) used 48 vCPU-minutes.", "A calculation may also rest on runs that weren't added for it."]}}